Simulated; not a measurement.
{"series": "Adatoms on Cu(100) with Co in a quarter of its top layer", "what_changes": "the adatom", "about": "These values are gathered from the members' own records, and the series may have further members that aren't given here. A pair of members is compared in the methods that have both. The methods disagree on it if two put it in opposite orders, each by more than any stated margin, and it's otherwise too close to tell if one is within that margin. Signs are counted likewise. A percentage is null where the mean size is within the margin. Agreement between methods doesn't show that they're right.", "quantities": [{"quantity": "barrier for hopping, in the easiest direction, in eV", "methods_and_checks": ["Plane-wave PAW in the DFT code. Sites and paths were searched on a learned potential that was corrected to each member's first method, and were converged in every semilocal one, while any hybrid's values are single points. A barrier for hopping is the highest saddle on the lowest route that was found from the adatom's lowest site to a copy of it, less that site's energy. On flat faces, mostly of metals, r²SCAN+rVV10's barriers have a median error of 26% against 87 measurements, which misses our mark of 20%. No strained, capped, alloyed or partly covered metal was among them."], "members": [{"member": "Co", "note": "Its own record lists a doubt.", "PBEsol": 1.34, "r²SCAN+rVV10": 0.703, "RPBE": 0.95}, {"member": "Cu", "PBEsol": 0.719, "r²SCAN+rVV10": 0.609, "RPBE": 0.578}, {"member": "Mo", "note": "Its own record lists a doubt.", "PBEsol": 1.68, "r²SCAN+rVV10": 0.493, "RPBE": 1.066}, {"member": "Ru", "note": "Its own record lists a doubt.", "PBEsol": 1.558, "r²SCAN+rVV10": 1.048, "RPBE": 1.349}], "agreement": {"margin": 0.02, "all methods": {"on_each_member's_sign": {"agree": 4, "disagree": 0}, "on_each_pair's_order": {"agree": 3, "disagree": 3}}, "r²SCAN+rVV10 against PBEsol": {"on_each_member's_sign": {"agree": 4, "disagree": 0}, "on_each_pair's_order": {"agree": 3, "disagree": 3}, "mean_difference": -0.611, "mean_absolute_difference_as_percent_of_the_mean_size": 46.1, "mean_absolute_difference_in_changes_between_members_as_percent_of_their_mean_size": 108.3}, "RPBE against PBEsol": {"on_each_member's_sign": {"agree": 4, "disagree": 0}, "on_each_pair's_order": {"agree": 5, "disagree": 1}, "mean_difference": -0.339, "mean_absolute_difference_as_percent_of_the_mean_size": 25.6, "mean_absolute_difference_in_changes_between_members_as_percent_of_their_mean_size": 51.6}}}, {"quantity": "barrier for exchange with a surface atom, in eV", "methods_and_checks": ["Plane-wave PAW in the DFT code. Sites and paths were searched on a learned potential that was corrected to each member's first method, and were converged in every semilocal one, while any hybrid's values are single points. In an exchange the adatom takes a surface atom's place, and that atom becomes the adatom. On flat faces, mostly of metals, r²SCAN+rVV10's barriers have a median error of 26% against 87 measurements, which misses our mark of 20%. No strained, capped, alloyed or partly covered metal was among them."], "members": [{"member": "Co", "note": "Its own record lists a doubt.", "PBEsol": 0.684, "r²SCAN+rVV10": 0.933, "RPBE": 0.588}, {"member": "Cu", "PBEsol": 0.814, "r²SCAN+rVV10": 0.934, "RPBE": 0.711}, {"member": "Mo", "note": "Its own record lists a doubt.", "PBEsol": 0.502, "r²SCAN+rVV10": 0.902, "RPBE": 0.446}, {"member": "Ru", "note": "Its own record lists a doubt.", "PBEsol": 0.597, "r²SCAN+rVV10": 0.805, "RPBE": 0.562}], "agreement": {"margin": 0.02, "all methods": {"on_each_member's_sign": {"agree": 4, "disagree": 0}, "on_each_pair's_order": {"agree": 4, "disagree": 1, "too_close_to_tell": 1}}, "r²SCAN+rVV10 against PBEsol": {"on_each_member's_sign": {"agree": 4, "disagree": 0}, "on_each_pair's_order": {"agree": 4, "disagree": 1, "too_close_to_tell": 1}, "mean_difference": 0.244, "mean_absolute_difference_as_percent_of_the_mean_size": 37.6, "mean_absolute_difference_in_changes_between_members_as_percent_of_their_mean_size": 86.1}, "RPBE against PBEsol": {"on_each_member's_sign": {"agree": 4, "disagree": 0}, "on_each_pair's_order": {"agree": 6, "disagree": 0}, "mean_difference": -0.0725, "mean_absolute_difference_as_percent_of_the_mean_size": 11.2, "mean_absolute_difference_in_changes_between_members_as_percent_of_their_mean_size": 23.9}}}, {"quantity": "adsorption energy, in eV", "methods_and_checks": ["Plane-wave PAW in the DFT code. Sites and paths were searched on a learned potential that was corrected to each member's first method, and were converged in every semilocal one, while any hybrid's values are single points. An adsorption energy is from the clean slab and the free atom, and is negative where the atom binds. Against 26 measured adsorption energies of metal atoms, nearly all on metals, r²SCAN+rVV10's median error is 26% (0.53 eV; always guessing the measured median gives 15%), and it binds too strongly in 21. That misses our mark of 10%."], "members": [{"member": "Co", "note": "Its own record lists a doubt.", "PBEsol": -4.362, "r²SCAN+rVV10": -3.556, "RPBE": -3.04}, {"member": "Cu", "PBEsol": -3.49, "r²SCAN+rVV10": -3.447, "RPBE": -2.583}, {"member": "Mo", "note": "Its own record lists a doubt.", "PBEsol": -4.373, "r²SCAN+rVV10": -2.846, "RPBE": -2.871}, {"member": "Ru", "note": "Its own record lists a doubt.", "PBEsol": -5.367, "r²SCAN+rVV10": -4.323, "RPBE": -3.905}, {"member": "W", "note": "Its own record lists a doubt, and the adatom is only metastable on the surface. A rearranged structure has an adsorption energy of -7.02 eV in PBEsol.", "PBEsol": -5.696, "r²SCAN+rVV10": -4.026, "RPBE": -4.087}], "agreement": {"margin": 0.02, "all methods": {"on_each_member's_sign": {"agree": 5, "disagree": 0}, "on_each_pair's_order": {"agree": 7, "disagree": 2, "too_close_to_tell": 1}}, "r²SCAN+rVV10 against PBEsol": {"on_each_member's_sign": {"agree": 5, "disagree": 0}, "on_each_pair's_order": {"agree": 7, "disagree": 2, "too_close_to_tell": 1}, "mean_difference": 1.02, "mean_absolute_difference_as_percent_of_the_mean_size": 21.9, "mean_absolute_difference_in_changes_between_members_as_percent_of_their_mean_size": 73.4}, "RPBE against PBEsol": {"on_each_member's_sign": {"agree": 5, "disagree": 0}, "on_each_pair's_order": {"agree": 9, "disagree": 0, "too_close_to_tell": 1}, "mean_difference": 1.36, "mean_absolute_difference_as_percent_of_the_mean_size": 29.2, "mean_absolute_difference_in_changes_between_members_as_percent_of_their_mean_size": 29.2}}}]}